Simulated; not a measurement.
{"formula": "Nb2AlC", "space_group": "P6_3/mmc", "property": "plasma frequency and Fermi velocity", "method": {"name": "r²SCAN", "program": "The DFT code and BoltzTraP2 26.3.1", "known_error": "In our tests on 28 metals, its plasma frequencies missed the measured ones by 13% in the median and were mostly too high, most of all in the magnets Fe and FeSn, at 1.7 and 2.6 times the measured."}, "notes": ["BoltzTraP2 interpolated the bands from 144 irreducible k-points. The sums over the Fermi surface are at 300 K, without spin–orbit coupling. The plasma frequency is Drude's, unscreened. All electrons are taken to have one mean free path λ, which isn't calculated. Correlations that make electrons heavier are left out."], "values": {"plasma_frequency_eV": 4.76, "rms_fermi_velocity_1e5_m_per_s": 5.7, "resistivity_times_mean_free_path_1e-16_ohm_m2": 13.4, "lowest_plasma_frequency_eV": 2.43, "highest_plasma_frequency_eV": 5.57, "resistivity_times_mean_free_path_along_best_axis_1e-16_ohm_m2": 10.0, "resistivity_times_mean_free_path_along_worst_axis_1e-16_ohm_m2": 42.3}, "structure": {"cell": {"a": 3.104, "c": 13.956}, "sites": [["Nb", "4f", "1/3", "2/3", 0.5894], ["Al", "2c", "1/3", "2/3", 0.25], ["C", "2a", 0, 0, 0]], "relaxed_in": "r²SCAN", "starting_structure": "a calculated one from the Materials Project"}, "ground_state": {"method": "r²SCAN", "program": "dft", "energy_above_hull_meV_per_atom": 1, "magnetic_order": "none"}, "notes_on_the_results": {"notes": ["The plasma frequency is 5.57 eV in the ab plane and 2.43 along c, with a root mean square of 4.76.", "The resistivity times λ is 10.0 × 10⁻¹⁶ Ω m² in the ab plane and 42.3 along c, with a harmonic mean of 13.4."]}, "run_times": {"this_property": ["r²SCAN single point with band energies, 2 runs (8 atoms, 507 k-points): 14 s (bands at 81 k-points) and 18 s (bands at 144 k-points) on 4 vCPUs (Intel Xeon).", "r²SCAN single point with band energies (8 atoms, 507 k-points, bands at 320 k-points): 7 s on 16 vCPUs (Intel Xeon).", "BoltzTraP2, band interpolation and Boltzmann transport, 2 runs (8 atoms, 5 bands): 5 s (81 irreducible k-points) and 6 s (144 irreducible k-points) on 4 vCPUs (AMD EPYC).", "Together these used 4.7 vCPU-minutes."]}}